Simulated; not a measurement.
{"formula": "FeScIn2O6", "space_group": "R3", "property": "band gap", "method": {"name": "HSE06, without phonons or spin–orbit coupling", "program": "dft", "known_error": "In our tests on 44 magnetic insulators of 3d metals, HSE06 missed the measured gap, mostly an edge of absorption, by 0.7 eV on average, and was usually too wide."}, "notes": ["Whether the gap is direct is judged in the zone of the magnetic cell, which is twice as large as the crystal's primitive cell and folds its bands.", "Excitations within a partly filled d shell can absorb light far below this gap.", "HSE06 with spin–orbit coupling isn't set up here for magnets.", "Spin–orbit coupling, which is left out, may change this gap.", "The remaining notes are on the crystal's structure and ground state.", "r²SCAN+U can choose the wrong magnetic order, or give one to a crystal that really has none."], "structure": {"cell": {"a": 5.354, "c": 14.276}, "sites": [["Fe", "3a", 0, 0, 0], ["Sc", "3a", 0, 0, 0.4984], ["In", "3a", 0, 0, 0.2136], ["In", "3a", 0, 0, 0.7123], ["O", "9b", 0.0159, 0.3768, 0.2695], ["O", "9b", 0.0183, 0.7146, 0.1005]], "relaxed_in": "r²SCAN+U (U = 2.5 eV on Fe)", "starting_structure": "a calculated one from the Alexandria database"}, "values": {"band_gap_eV": 3.9, "gap_type": "indirect", "least_direct_gap_eV": 4.02, "band_gap_with_spin_orbit_eV": null, "sizes_of_the_largest_moments_within_atomic_spheres_μB": {"Fe": 4.04, "O": 0.11}}, "ground_state": {"method": "r²SCAN+U", "program": "dft", "energy_above_hull_meV_per_atom": 55, "band_gap_eV": 2.89, "magnetic_order": "antiferromagnetic"}, "run_times": {"this_property": ["HSE06 single point with band energies (20 atoms, 32 k-points, bands at 4 k-points, spin-polarised): 1.7 min on 16 vCPUs (AMD EPYC)."]}}